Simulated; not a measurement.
{"formula": "Li2Se", "space_group": "Fm-3m", "property": "relaxed structure and ground state", "method": {"name": "RPBE", "program": "dft", "in_general": "The crystal is relaxed with density functional theory in a plane-wave PAW code, using RPBE, a GGA functional, with spin. DFT starts from a learned potential's guess (PET-MAD or PET-OMat) where that lies near the starting structure, and from the starting structure too where the guess goes far. A few collinear magnetic orders are tried wherever a moment survives, and the relaxation keeps the starting symmetry unless such an order lowers it. All this is at 0 K, for perfectly ordered crystals, without zero-point energy, spin–orbit coupling, a Hubbard U or long-range dispersion forces."}, "values": {"volume_Å3_per_atom": 18.81, "density_g_per_cm3": 2.73, "formation_energy_eV_per_atom": -1.223, "band_gap_eV": 3.16, "least_direct_gap_eV": 3.38, "magnetic_order": "none"}, "structure": {"cell": {"a": 6.089}, "sites": [["Li", "8c", 0.25, 0.25, 0.25], ["Se", "4a", 0, 0, 0]], "relaxed_in": "RPBE", "starting_structure": "a measured one from the Crystallography Open Database", "before_relaxation": {"space_group": "Fm-3m", "cell": {"a": 6.005}, "sites": [["Li", "8c", 0.25, 0.25, 0.25], ["Se", "4a", 0, 0, 0]]}}, "measured": ["Measured at an unlisted temperature: a = 6.005 Å (Zintl et al., Zeitschrift für Elektrochemie und angewandte physikalische Chemie 40, 588, 1934; COD 1011373). Cells that old were often given in kX units, and so may be 0.2% too short. The relaxed volume is 4.3% larger."], "notes_on_the_results": {"notes": ["Relaxed Li₂Se: space group Fm-3m, 3 atoms in the primitive cell, 18.81 Å³ per atom, 2.73 g/cm³", "Neighbours: Li has 4 Se at 2.64 Å [LiSe₄ tetrahedron]. Se has 8 Li at 2.64 Å [SeLi₈ cube]. The shortest Li–Li distance is 3.04 Å.", "Formation energy: −1.223 eV per atom, from bcc Li (space group Im-3m) and trigonal Se (space group P3_121).", "Magnetism: no moments survive from a start with parallel spins.", "Band gap (RPBE): 3.16 eV, indirect, from Γ to X. The least direct gap is 3.38 eV, at Γ."]}, "run_times": {"this_calculation": ["RPBE single point, 2 runs (3 atoms): 4 s (6×6×6 k-mesh, spin-polarised) and 4 s (9×9×9 k-mesh) on 4 vCPUs (Intel Xeon).", "RPBE relaxation (3 atoms, 6×6×6 k-mesh, 5 steps): 5 s on 4 vCPUs (Intel Xeon).", "RPBE single point with band energies, 2 runs (3 atoms, 6×6×6 k-mesh): 4 s (bands at 6 k-points) and 7 s (bands at 46 k-points) on 4 vCPUs (Intel Xeon).", "Together these used 96 vCPU-seconds."]}}